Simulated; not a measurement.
{"formula": "Mn2WGe", "space_group": "I4/mmm", "property": "orbital make-up of the electronic states", "method": {"name": "r²SCAN, with Löwdin's projections of the states", "program": "our DFT code", "known_error": "In our tests on 61 crystals, our DFT code and VASP agreed within 0.05 eV on a centre and 1 point on a share nine times in ten, but another choice of orbitals often changes a share by 10 to 60% of itself, and typically moves a centre by 0.1 eV, or by 0.3 for an early metal's d and 0.7 for a metal's p."}, "notes": ["Our DFT code projects the states on free atoms' orbitals, made orthogonal by Löwdin's method, and our own script averages over energy, so counts and shares are approximate.", "A shell's centre is the mean energy of the middle 80% of its filled states, over all its element's atoms, and its marks are the means around their 10% and 90% points. Its count includes its share of the bonds, so a formally empty shell has one too.", "Energies are from the Fermi level, and states are counted down to −12 eV, or −17 for W 5d, Ge 4s and Ge 4p. A shell may have gaps between its marks, so its centre is a mean and needn't be a level. Weight in a distant band can pull a mark far out, and the centre too.", "Densities of states are of both spins, and are converged to about 5%, except beside narrow peaks and in dips. Those at the Fermi level are averaged over about 0.1 eV, so beside a steep edge they take in its tail.", "The rest of the states lies in shells that aren't named, such as most elements' outer s, or in no orbital, as between the atoms. Most metals' empty p shells aren't projected on, so their neighbours' counts and shares take in part of that weight.", "These states are calculated without spin–orbit coupling, which would split W 5d.", "The remaining notes are on the crystal's structure and ground state.", "r²SCAN can give a metal moments that are too large, or that the real one lacks, and can choose the wrong order.", "r²SCAN's large moments on Mn made several metals' volumes over 5% too large in our tests."], "caution": "The crystal's structure or ground state is in some doubt; see the notes after the results.", "structure": {"cell": {"a": 3.736, "c": 8.122}, "sites": [["Mn", "4d", 0, 0.5, 0.25], ["W", "2a", 0, 0, 0], ["Ge", "2b", 0, 0, 0.5]], "relaxed_in": "r²SCAN", "starting_structure": "a calculated one from the Alexandria database"}, "values": {"filled_shells": {"Mn 3d": {"electrons_per_atom": 5.7, "centre_eV": -3.07, "lower_mark_eV": -4.8, "upper_mark_eV": -1.0}, "W 5d": {"electrons_per_atom": 5.3, "centre_eV": -2.89, "lower_mark_eV": -6.0, "upper_mark_eV": -0.8}, "Ge 4s": {"electrons_per_atom": 1.4, "centre_eV": -10.27, "lower_mark_eV": -11.6, "upper_mark_eV": -5.3}, "Ge 4p": {"electrons_per_atom": 3.2, "centre_eV": -4.67, "lower_mark_eV": -6.9, "upper_mark_eV": -1.7}}, "states_at_the_fermi_level_per_eV_per_atom": 0.45, "mean_states_per_eV_per_atom_in_ranges_from_the_fermi_level": {"−1.5 to 0 eV": 0.65, "−0.3 to 0 eV": 0.52, "0 to 0.3 eV": 0.53, "0 to 1.5 eV": 0.9}, "shares_at_the_fermi_level_percent": {"Mn 3d": 46, "W 5d": 33, "Ge 4p": 5, "the rest": 16}, "states_at_the_fermi_level_per_eV_per_atom_of_its_element": {"Mn 3d": 0.42, "W 5d": 0.59, "Ge 4s": 0.007, "Ge 4p": 0.097}}, "ground_state": {"method": "r²SCAN", "program": "our DFT code", "energy_above_hull_meV_per_atom": 238, "magnetic_order": "antiferromagnetic"}, "notes_on_the_results": {"notes": ["Within 1.5 eV of the Fermi level the density of states, per eV and atom and averaged over about 0.1 eV, is highest (1.32) at +0.75 eV. It stays above half of that from +0.23 to +1.43 eV. Within 1.5 eV of the Fermi level it is lowest (0.43) at +0.05 eV.", "The remaining notes are on the crystal's structure and ground state.", "The crystal's relaxation began in space group Fm-3m with 4 atoms in the primitive cell, and didn't keep that symmetry.", "Against the structure on which the magnetic orders were first compared, the lowest one's relaxation strains the crystal by up to 24.3%."]}, "run_times": {"this_property": ["Our DFT code, r²SCAN single point with density of states (8 atoms, 500 k-points, 2,592-point k-mesh for the density of states, spin-polarised): 13 s on 16 vCPUs (AMD EPYC)."]}}